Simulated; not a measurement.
{"formula": "CuZn2InSe4", "space_group": "I-42m", "property": "vacancy", "of": {"defect": "In vacancy", "ends_as": "Cu on In's site beside a vacancy of Cu", "charge": 0}, "method": {"name": "r²SCAN supercell, relaxed in a fixed cell", "program": "dft", "known_error": "In 25 pure metals the vacancy's energy was 0.3 eV from the measured one on average and up to 1.1 eV off, and five vacancies other than O's in compounds with a gap were 0.2 to 1.1 eV too low; no alloy or metallic compound was checked, and of magnetic compounds only two oxides, whose O vacancies were 0.3 and 0.9 eV too high."}, "notes": ["It is in a supercell of 64 atoms that repeats every 11.5 Å.", "In the compound the chemical potential of In is at most its element's, and wherever it is lower, the vacancy costs less by as much.", "This functional tends to spread holes that may really be localised, with a distortion and a deep level, and no starting structure was made to localise a single one.", "Only the neutral defect was calculated, though in a crystal with a gap a charged one may cost less.", "The remaining notes are on the crystal's structure and ground state.", "r²SCAN puts Cu's and Ag's filled d levels too high, so such a compound's gap is typically 0.6 to 1.1 eV too narrow, and can close."], "caution": "Some of these results are doubtful; see the notes after them.", "structure": {"cell": {"a": 5.735, "c": 11.497}, "sites": [["Cu", "2a", 0, 0, 0], ["Zn", "4d", 0, 0.5, 0.25], ["In", "2b", 0, 0, 0.5], ["Se", "8i", 0.2356, 0.2356, 0.1284]], "relaxed_in": "r²SCAN", "starting_structure": "a calculated one from the Materials Project"}, "values": {"formation_energy_with_its_atom_put_in_its_element_eV": 2.44, "the_same_with_no_atom_moved_eV": 3.78, "element_as": "tetragonal In (space group I4/mmm)", "change_of_net_moment_muB": null}, "ground_state": {"method": "r²SCAN", "program": "dft", "energy_above_hull_meV_per_atom": 5, "magnetic_order": "none"}, "notes_on_the_results": {"notes": ["Relaxing moves the nearest atoms: 4 Se by 0.18 Å inwards on average. One Cu atom moves into the empty site and leaves its own, so the defect is an antisite beside a vacancy of Cu. The distances that shorten by 0.4 Å or more, to under 3.6 Å, are 1 Cu–Se from 6.37 to 2.42 Å and 2 Cu–Se from 4.82 to 2.44 Å.", "It has no moment in this cell, where both spins share an odd number of electrons equally, though a lone vacancy would have at least one unpaired. The crystal's gap in r²SCAN is 0.71 eV, and the vacancy leaves 3.0 holes in the valence band or near it. Electrons or holes crowd the band of so small a cell, and an estimate of that, 0.49 eV, has been taken off the energy. Even so, the vacancy's energy can lie 0.5 eV from a lone one's.", "The final run's finer k-points lowered the vacancy's energy by 0.08 eV, which is included. A learned potential (PET-OMat) gave DFT its first guess, and found no other low minimum by pushing the atoms around this vacancy. Three further starting structures for DFT had a new bond between two of the vacancy's anions, or one anion moved into the empty site. Those gave no clearly lower form. The potential also relaxed nearby atoms of other elements into the empty site. Only its lowest result was a further starting structure for DFT, with one Cu moved in from 4.1 Å away. That led to the lowest form. No run began with a new bond between the anions around the site that the Cu left, which might lower the form with the moved Cu. A form with the site still empty could persist behind a barrier, which wasn't calculated. Such a search can miss a still lower form. Also relaxed: the same site from its first guess, 0.74 eV higher (its largest move is Se's 0.20 Å); the same site from a starting structure with bonded anions, 1.45 eV higher (its largest move is Se's 0.91 Å and its shortest new contact is Se–Se at 2.46 Å); the same site from a starting structure with bonded anions, 1.90 eV higher (its largest move is Se's 0.85 Å and its shortest new contact is Se–Se at 2.53 Å). Part of that comparison is only on the relaxation's coarser k-points."]}, "run_times": {"this_property": ["The learned potential PET-OMat, relaxations of a supercell with a vacancy (63 atoms, 1 defect position): 23 s on 16 vCPUs (Intel Xeon).", "r²SCAN relaxation in a fixed cell, 4 runs (63 atoms, 9 k-points): from 34 s (6 steps) to 1.8 min (17 steps) on 16 vCPUs, summing to 4.7 min.", "r²SCAN single point, 10 runs (63 atoms): from 31 s (32 k-points) to 3.1 min (9 k-points, spin-polarised) on 16 vCPUs, summing to 14 min.", "r²SCAN single point (8 atoms, 72 k-points): 11 s on 4 vCPUs (Intel Xeon).", "r²SCAN relaxation in a fixed cell, 2 runs (9 k-points, 5 steps): 3.3 min (63 atoms) and 6.1 min (64 atoms) on 4 vCPUs (Intel Xeon).", "r²SCAN single point, 5 runs (63 atoms): from 6.5 min to 16 min (both of those: 9 k-points, spin-polarised) on 4 vCPUs (Intel Xeon), summing to 53 min.", "Together these used 9.2 vCPU-hours.", "Its runs, timed or not, include those on the perfect crystal, but not any shared ones behind its element's energy.", "Besides those, the learned potential PET-OMat, relaxations with an atom of another element moved into the empty site: 7 min on 16 vCPUs (AMD EPYC), for 64 vacancies at once."]}}